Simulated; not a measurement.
{"formula": "Sr2Rh3", "space_group": "Cmce", "property": "orbital make-up of the electronic states", "method": {"name": "r²SCAN, with Löwdin's projections of the states", "program": "our DFT code", "known_error": "In our tests on 61 crystals, our DFT code and VASP agreed within 0.05 eV on a centre and 1 point on a share nine times in ten, but another choice of orbitals often changes a share by 10 to 60% of itself, and typically moves a centre by 0.1 eV, or by 0.3 for an early metal's d and 0.7 for a metal's p."}, "notes": ["Our DFT code projects the states on free atoms' orbitals, made orthogonal by Löwdin's method, and our own script averages over energy, so counts and shares are approximate.", "A shell's centre is the mean energy of the middle 80% of its filled states, over all its element's atoms, and its marks are the means around their 10% and 90% points. Its count includes its share of the bonds, so a formally empty shell has one too.", "Energies are from the Fermi level, and states are counted down to −12 eV. A shell may have gaps between its marks, so its centre is a mean and needn't be a level. Weight in a distant band can pull a mark far out, and the centre too.", "Densities of states are of both spins, and are converged to about 5%, except beside narrow peaks and in dips. Those at the Fermi level are averaged over about 0.1 eV, so beside a steep edge they take in its tail.", "The rest of the states lies in shells that aren't named, such as most elements' outer s, or in no orbital, as between the atoms. Most metals' empty p shells aren't projected on, so their neighbours' counts and shares take in part of that weight.", "The empty d shell of Sr is projected on for the shares, and not for the counts.", "The d shell of Sr is wide enough to take in part of the neighbours' states, so its weight at the Fermi level can be too high."], "structure": {"cell": {"a": 5.405, "b": 10.492, "c": 7.911}, "sites": [["Sr", "8f", 0, 0.1578, 0.4021], ["Rh", "4a", 0, 0, 0], ["Rh", "8e", 0.25, 0.4156, 0.25]], "relaxed_in": "r²SCAN", "starting_structure": "a calculated one from the Open Quantum Materials Database"}, "values": {"filled_shells": {"Rh 4d": {"electrons_per_atom": 8.6, "centre_eV": -2.01, "lower_mark_eV": -3.7, "upper_mark_eV": -0.5}}, "states_at_the_fermi_level_per_eV_per_atom": 0.66, "mean_states_per_eV_per_atom_in_ranges_from_the_fermi_level": {"−1.5 to 0 eV": 1.43, "−0.3 to 0 eV": 1.07, "0 to 0.3 eV": 0.55, "0 to 1.5 eV": 0.53}, "shares_at_the_fermi_level_percent": {"Rh 4d": 81, "Sr 4d": 9, "the rest": 10}, "states_at_the_fermi_level_per_eV_per_atom_of_its_element": {"Sr 4d": 0.15, "Rh 4d": 0.88}}, "ground_state": {"method": "r²SCAN", "program": "our DFT code", "energy_above_hull_meV_per_atom": 8, "magnetic_order": "none"}, "notes_on_the_results": {"notes": ["Within 1.5 eV of the Fermi level the density of states, per eV and atom and averaged over about 0.1 eV, is highest (1.97) at the lower end of that range. Within 1.5 eV of the Fermi level it is lowest (0.37) at +0.85 eV."]}, "run_times": {"this_property": ["Our DFT code, r²SCAN single point with density of states, 2 runs (10 atoms, 320 k-points, 1,764-point k-mesh for the density of states): 31 to 33 s each on 16 vCPUs (AMD EPYC).", "Of these, the runs added for the analysis of the shells (methods run: r²SCAN) used 8.3 vCPU-minutes.", "Of these, the runs added for the analysis of the Fermi level (methods run: r²SCAN) used 8.8 vCPU-minutes.", "A calculation may also rest on runs that weren't added for it."]}}